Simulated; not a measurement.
{"formula": "AgC4O2Br2", "space_group": "P2_1/c", "property": "band gap", "method": {"name": "HSE06, without phonons or spin–orbit coupling, but for the values that name the coupling", "program": "dft", "known_error": "In our tests on crystals other than halides to which it gave 4 to 6 eV, HSE06 missed 14 measured band gaps by 0.4 eV on average, nearly always too narrow, and 28 edges of absorption by as much, either way."}, "notes": ["Coordinates of k are in the reciprocal axes of the conventional cell."], "structure": {"cell": {"a": 9.758, "b": 5.659, "c": 12.52, "beta": 122.03}, "sites": [["Ag", "4e", 0.0778, 0.216, 0.5061], ["C", "4e", 0.2442, 0.7344, -0.0001], ["C", "4e", 0.3408, 0.0314, 0.905], ["C", "4e", 0.378, 0.6322, 0.4998], ["C", "4e", 0.4606, 0.1656, 0.9055], ["O", "4e", 0.1545, 0.6451, 0.5239], ["O", "4e", 0.234, 0.5186, 0.9763], ["Br", "4e", 0.1234, 0.0562, 0.7711], ["Br", "4e", 0.4049, 0.1066, 0.2792]], "relaxed_in": "r²SCAN+rVV10", "starting_structure": "a calculated one from the Materials Cloud three-dimensional crystals database, as copied in the data set Massive Atomic Diversity"}, "values": {"band_gap_eV": 4.01, "gap_type": "indirect", "valence_top_at": "zone-boundary point k = (0, 0.5, 0)", "conduction_bottom_at": "Γ", "least_direct_gap_eV": 4.14, "least_direct_gap_at": "Γ", "band_gap_with_spin_orbit_eV": 4.0}, "ground_state": {"method": "r²SCAN+rVV10", "program": "dft", "energy_above_hull_meV_per_atom": 336, "band_gap_eV": 2.82, "magnetic_order": "none"}, "notes_on_the_results": {"notes": ["The gap with spin–orbit coupling is HSE06's, less the 0.01 eV that the coupling takes from the gap in r²SCAN on this structure."]}, "run_times": {"this_property": ["HSE06 single point with band energies (36 atoms, 16 k-points, bands at 5 k-points): 39 s on 32 vCPUs (Intel Xeon).", "r²SCAN single point (36 atoms, 16 k-points): 34 s on 4 vCPUs (Intel Xeon).", "r²SCAN single point (36 atoms, 72 k-points): 9 s on 16 vCPUs (AMD EPYC).", "r²SCAN single point with band energies, 3 runs (36 atoms, 16 k-points): from 10 s (bands at 15 k-points) to 36 s (bands at 55 k-points) on 16 vCPUs (Intel Xeon), summing to 71 s.", "r²SCAN+SOC single point with band energies (36 atoms, 16 k-points, with a search for the band edges over many further k-points): 23 s on 16 vCPUs (AMD EPYC).", "Together these used 51 vCPU-minutes.", "Of these, the runs added for a study of the band edges with spin–orbit coupling (methods run: r²SCAN, r²SCAN+SOC) used 30 vCPU-minutes.", "A calculation may also rest on runs that weren't added for it."]}}